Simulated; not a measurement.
{"formula": "Sr3Au11", "space_group": "Immm", "property": "plasma frequency and Fermi velocity", "method": {"name": "r²SCAN", "program": "The DFT code and BoltzTraP2 26.3.1", "known_error": "In our tests on 28 metals, its plasma frequencies missed the measured ones by 13% in the median and were mostly too high, most of all in the magnets Fe and FeSn, at 1.7 and 2.6 times the measured."}, "notes": ["BoltzTraP2 interpolated the bands from 2022 irreducible k-points. The sums over the Fermi surface are at 300 K, without spin–orbit coupling. The plasma frequency is Drude's, unscreened. All electrons are taken to have one mean free path λ, which isn't calculated. Correlations that make electrons heavier are left out."], "values": {"plasma_frequency_eV": 3.99, "rms_fermi_velocity_1e5_m_per_s": 7.43, "resistivity_times_mean_free_path_1e-16_ohm_m2": 24.9, "lowest_plasma_frequency_eV": 3.41, "highest_plasma_frequency_eV": 4.9, "resistivity_times_mean_free_path_along_best_axis_1e-16_ohm_m2": 17.1, "resistivity_times_mean_free_path_along_worst_axis_1e-16_ohm_m2": 33.2}, "structure": {"cell": {"a": 4.572, "b": 9.992, "c": 13.664}, "sites": [["Sr", "2a", 0, 0, 0], ["Sr", "4i", 0, 0, 0.3058], ["Au", "2d", 0.5, 0, 0.5], ["Au", "4h", 0, 0.1965, 0.5], ["Au", "8l", 0, 0.2786, 0.1248], ["Au", "8l", 0, 0.3643, 0.33]], "relaxed_in": "r²SCAN", "starting_structure": "a calculated one from the Alexandria database"}, "ground_state": {"method": "r²SCAN", "program": "dft", "energy_above_hull_meV_per_atom": 12, "magnetic_order": "none"}, "notes_on_the_results": {"notes": ["The plasma frequency is 4.90 eV along a, 3.47 along c and 3.41 along b, with a root mean square of 3.99. On their own k-mesh, these sums have 0.25 states per eV and atom at the Fermi level.", "The resistivity times λ is 17.1 × 10⁻¹⁶ Ω m² along a, 31.4 along b and 33.2 along c, with a harmonic mean of 24.9."]}, "run_times": {"this_property": ["r²SCAN single point with band energies, 12 runs (14 atoms, 135 k-points): from 17 s (bands at 54 k-points) to 67 s (bands at 320 k-points) on 16 vCPUs (AMD EPYC), summing to 8.3 min.", "BoltzTraP2, band interpolation and Boltzmann transport, 5 runs (14 atoms, 5 bands): from 7 s (54 irreducible k-points) to 30 s (2,022 irreducible k-points) on 4 vCPUs (AMD EPYC), summing to 60 s.", "Together these used 2.3 vCPU-hours."]}}